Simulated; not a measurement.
{"formula": "Bi2S3", "space_group": "Pnma", "property": "self-trapping of a carrier as a small polaron", "of": {"carrier": "hole"}, "method": {"name": "r²SCAN+rVV10 supercell at one k-point, searched from several distortions in PBEsol, with the carrier's self-interaction avoided by taking its energy from an orbital of the distorted, neutral cell and its forces from a run with a twentieth of it, and corrected for the cell's size", "program": "VASP 6.6.1, with our DFT code for the permittivities, and pydefect 0.10.1 for the correction", "known_error": "In 34 cases in oxides and halides, of which only three were free holes, it agreed with measurement on whether a carrier traps itself."}, "notes": ["A starting distortion around a single atom was calculated for S and Bi.", "Only a few of the crystal's bonds and sites were distorted, so a trap elsewhere isn't ruled out.", "The values leave out spin–orbit coupling.", "The remaining notes are on the crystal's structure and ground state.", "Without spin–orbit coupling, the gap in r²SCAN+rVV10 of a compound of Pb, Bi or Po can be far wider than the real one, as it is in PbTe and Bi₂Te₃.", "With spin–orbit coupling a gap in r²SCAN+rVV10 is usually too narrow, so it needn't be nearer the real one than the gap without."], "caution": "The crystal's structure or ground state is in some doubt; see the notes after the results.", "structure": {"cell": {"a": 11.361, "b": 3.987, "c": 11.076}, "sites": [["Bi", "4c", 0.0133, 0.25, 0.1743], ["Bi", "4c", 0.3393, 0.25, 0.9672], ["S", "4c", 0.0491, 0.25, 0.6286], ["S", "4c", 0.2141, 0.25, 0.3067], ["S", "4c", 0.3784, 0.25, 0.5572]], "relaxed_in": "r²SCAN+rVV10", "starting_structure": "a measured one from the Crystallography Open Database"}, "values": {"trapping_energy_eV": 0.0}, "ground_state": {"method": "r²SCAN+rVV10", "program": "our DFT code", "energy_above_hull_meV_per_atom": 0, "magnetic_order": "none"}, "notes_on_the_results": {"notes": ["The supercell has 60 atoms, and its images lie 11.1 Å apart. In that cell, at one mean-value k-point, away from Γ, VASP relaxed six starting distortions with PBEsol, in which none bound the hole, and then the likeliest of them with r²SCAN+rVV10. In r²SCAN+rVV10, at that k-point, the undistorted cell's highest filled orbital is 78% on S and 22% on Bi, counting only what lies within spheres about the atoms.", "No self-trapped hole was found. Held on a single S (one with 3 Bi neighbours), it costs 0.11 eV more than a free hole at the valence-band top, and is on the verge of spreading out. So the trapping energy is given as 0. A large polaron, wider than the cell, isn't ruled out.", "The remaining notes are on the crystal's structure and ground state.", "Only estimates put some other structures of this formula higher, so one may still be lower. They rest partly on a stored DFT result in ABINIT's r²SCAN, shifted by a fit to the scale of our DFT code's r²SCAN+rVV10, and partly on a structure that a learned potential relaxed, and DFT didn't."]}, "run_times": {"this_property": ["Our DFT code, r²SCAN single point, 2 runs (20 atoms): 8 s (20 k-points) and 15 s (90 k-points) on 4 vCPUs (AMD EPYC).", "Our DFT code, r²SCAN single point with band energies, 3 runs (20 atoms, 20 k-points): from 5 s (bands at 22 k-points) to 7 s (bands at 44 k-points) on 16 vCPUs (AMD EPYC), summing to 19 s.", "Our DFT code, r²SCAN single point with band energies, 2 runs (20 atoms, 20 k-points, bands at 10 k-points): 9 s each on 4 vCPUs (AMD EPYC).", "Our DFT code, r²SCAN DFPT Γ-point phonons, permittivity and Born charges with their ground state (20 atoms, 32 k-points, 108-point k-mesh for the density and further k-points of its own for the field's response): 1.8 min on 16 vCPUs (AMD EPYC).", "pydefect, finite-size charge corrections: 4 s on 4 vCPUs (Intel Xeon)."]}}